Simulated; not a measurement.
{"formula": "BiCuOSe", "space_group": "P4/nmm", "property": "an insulator's quasiparticle gap, as photoemission measures it", "method": {"name": "G₀W₀, starting from the crystal as relaxed in r²SCAN", "program": "dft", "settings": {"start": "PBE"}, "as_run": ["G₀W₀ from PBE, by the DFT code, on the structure that r²SCAN relaxed in the DFT code, with the screening's full dependence on frequency and without spin–orbit coupling or phonons."], "by_quantity": ["band gap, least direct gap: G₀W₀ from PBE"], "in_general": "One step of many-body perturbation theory corrects a starting functional's band edges for screened exchange and correlation. Excitons, phonons and spin–orbit coupling, which usually lower absorption edges, are left out. Started from r²SCAN it averaged 0.1 eV above 24 simple solids' measured gaps, and started from HSE06 0.3, scattering by 0.2. Those tests extrapolated the basis, where this calculation takes the DFT code's correction for it, and their errors needn't hold where compact d or f levels form a band edge. The DFT code calculates the quasiparticle levels. Our own scripts extrapolate them in k-points, apply the DFT code's correction for the incomplete basis, interpolate the corrections onto the crystal's denser bands, and for heavy atoms may estimate spin–orbit coupling from its effect in r²SCAN.", "caveats": ["One step of GW depends on its start. From PBE it usually leaves gaps too narrow, most with shallow filled d levels, or where it more than doubles PBE's gap."]}, "notes": ["G₀W₀ from PBE, by the DFT code, on the structure that r²SCAN relaxed in the DFT code, with the screening's full dependence on frequency and without spin–orbit coupling or phonons."], "caution": "Some of these results are doubtful; see the notes after them.", "structure": {"origin_choice": 2, "cell": {"a": 3.916, "c": 9.035}, "sites": [["Bi", "2c", 0.25, 0.25, 0.3612], ["Cu", "2a", 0.75, 0.25, 0], ["O", "2b", 0.75, 0.25, 0.5], ["Se", "2c", 0.25, 0.25, 0.8276]], "relaxed_in": "r²SCAN", "starting_structure": "a calculated one from the Materials Project"}, "values": {"band_gap_by_G₀W₀_from_PBE_in_eV": 1.02, "least_direct_gap_by_G₀W₀_from_PBE_in_eV": 1.08, "excess_of_the_least_direct_gap_over_the_band_gap_by_G₀W₀_from_PBE_in_eV": 0.06}, "notes_on_the_results": {"notes": ["Band gap by G₀W₀: 1.02 eV, indirect, from a point near k = (0.17, 0.17, 0) to Z. The least direct gap is 1.08 eV, at Z. Here k is in the reciprocal axes of the conventional cell.", "In PBE, G₀W₀'s two edge states lie 0.30 eV apart. The quasiparticles' weights Z are 0.69 at the top and 0.76 at the bottom.", "Convergence: 128 k-points, with the screening and the empty bands cut off at 100 eV, give an unconverged 0.63 eV between the final edge states. Extrapolating the mesh, from 36 and 128 points, changes that by 0.00 eV. The DFT code's own correction for the incomplete basis, taken from two further runs on that finer mesh, one without it and one with it and with the program's own choice of bands and screening cutoff, changes those states' separation by +0.39 eV. An edge lies between the mesh's points, where the correction is interpolated. The numerical error is about ±0.25 eV, mostly from the basis. That error's share from the basis isn't measured for this crystal, but is taken as 40% of the correction, and at least 0.25 eV.", "So narrow a gap in PBE screens too strongly, and one step of GW from it is unreliable. The compact d levels of Cu converge very slowly with the basis in GW, so where they form a band edge, the gap rests on the DFT code's correction for that basis, and may be off by a few tenths of an eV. Spin–orbit coupling narrows r²SCAN's gap by 0.35 eV."], "on_the_method": {"caveats": ["So narrow a gap in PBE screens too strongly, and one step of GW from it is unreliable. The compact d levels of Cu converge very slowly with the basis in GW, so where they form a band edge, the gap rests on the DFT code's correction for that basis, and may be off by a few tenths of an eV.", "An edge lies between the mesh's points, where the correction is interpolated. The numerical error is about ±0.25 eV, mostly from the basis. That error's share from the basis isn't measured for this crystal, but is taken as 40% of the correction, and at least 0.25 eV."], "uncertainty_of_the_calculation": {"band gap": "0.25 eV"}}}, "run_times": {"this_calculation": ["G₀W₀@PBE quasiparticle energies with their ground state (8 atoms, 36 k-points, 371 bands, 100 eV screening cutoff): 2.7 min on 4 vCPUs (AMD EPYC).", "G₀W₀@PBE quasiparticle energies with their ground state (8 atoms, 128 k-points, 371 bands, 100 eV screening cutoff): 6.2 min on 16 vCPUs (AMD EPYC).", "G₀W₀@PBE quasiparticle energies without the basis correction, with their ground state (8 atoms, 128 k-points, 371 bands, 100 eV screening cutoff): 1.7 min on 16 vCPUs (Intel Xeon).", "G₀W₀@PBE quasiparticle energies with the basis correction, with their ground state (8 atoms, 128 k-points, 256 bands, 100 eV screening cutoff): 1.8 min on 16 vCPUs (Intel Xeon).", "r²SCAN single point with band energies, 3 runs (8 atoms): from 6 s (192 k-points, bands at 25 k-points) to 9 s (192 k-points, bands at 1 k-point) on 4 vCPUs (AMD EPYC), summing to 22 s.", "r²SCAN+SOC single point with band energies (8 atoms, 100 k-points, with a search for the band edges over many further k-points): 18 s on 16 vCPUs (AMD EPYC).", "r²SCAN+SOC single point with band energies (8 atoms, 100 k-points, bands at 9 k-points): 13 s on 4 vCPUs (AMD EPYC).", "Together these used 2.9 vCPU-hours."]}}